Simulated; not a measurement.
{"formula": "La5Al4", "space_group": "C2/m", "property": "plasma frequency and Fermi velocity", "method": {"name": "r²SCAN", "program": "The DFT code and BoltzTraP2 26.3.1", "known_error": "In our tests on 28 metals, its plasma frequencies missed the measured ones by 13% in the median and were mostly too high, most of all in the magnets Fe and FeSn, at 1.7 and 2.6 times the measured."}, "notes": ["BoltzTraP2 interpolated the bands from 1769 irreducible k-points. The sums over the Fermi surface are at 300 K, without spin–orbit coupling. The plasma frequency is Drude's, unscreened. All electrons are taken to have one mean free path λ, which isn't calculated. Correlations that make electrons heavier are left out."], "structure": {"cell": {"a": 10.777, "b": 5.148, "c": 10.175, "beta": 115.42}, "sites": [["La", "2a", 0, 0, 0], ["La", "4i", 0.3064, 0, 0.4217], ["La", "4i", 0.4061, 0, 0.1634], ["Al", "4i", 0.0172, 0, 0.6351], ["Al", "4i", 0.2812, 0, 0.8098]], "relaxed_in": "r²SCAN", "starting_structure": "a calculated one from the Alexandria database"}, "values": {"plasma_frequency_eV": 2.59, "rms_fermi_velocity_1e5_m_per_s": 3.35, "resistivity_times_mean_free_path_1e-16_ohm_m2": 26.5, "lowest_plasma_frequency_eV": 2.25, "highest_plasma_frequency_eV": 2.77, "resistivity_times_mean_free_path_along_best_axis_1e-16_ohm_m2": 21.9, "resistivity_times_mean_free_path_along_worst_axis_1e-16_ohm_m2": 34.6}, "ground_state": {"method": "r²SCAN", "program": "dft", "energy_above_hull_meV_per_atom": 39, "magnetic_order": "none"}, "notes_on_the_results": {"notes": ["The plasma frequency is 2.77 eV along b, 2.73 at 12° from the normal to the bc plane and 2.25 at 12° from c, with a root mean square of 2.59. On their own k-mesh, these sums have 0.65 states per eV and atom at the Fermi level.", "The resistivity times λ is 21.9 × 10⁻¹⁶ Ω m² along b, 25.7 at 11° from the normal to the bc plane and 34.6 at 11° from c, with a harmonic mean of 26.5."]}, "run_times": {"this_property": ["r²SCAN single point with band energies, 7 runs (9 atoms, 192 k-points): from 13 s (bands at 82 k-points) to 44 s (bands at 1,769 k-points) on 16 vCPUs, summing to 3.1 min.", "BoltzTraP2, band interpolation and Boltzmann transport, 4 runs (9 atoms, 7 bands): from 4 s (82 irreducible k-points) to 19 s (1,769 irreducible k-points) on 4 vCPUs (AMD EPYC), summing to 32 s.", "Together these used 51 vCPU-minutes."]}}